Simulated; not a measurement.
{"step": "CH3C(N)NC(CH2)CH2O* → CH3C(N)NC(CH2)CH2* + O*", "face": "Cu(111)", "about": "Part of a network of reactions for the thermal atomic layer deposition of Cu on itself. The slab was cut from the crystal at rev-vdW-DF2's lattice (a = 3.608 Å), and is 6.2 Å thick, with its lowest 50% of atoms held. In rev-vdW-DF2's tests of this slab with Cl, CO and an adatom, a finer k-mesh than the energies' moved an energy of adsorption by up to 0.02 eV (1.4%), a wider cell (where the site was the same) by 0.03 eV (2.2%), and more held layers by 0.04 eV (3.0%), where the percentages are of those energies' mean size.", "method": "Plane-wave PAW DFT in our DFT code. rev-vdW-DF2 made the structures and vibrations, from starts that learned potentials proposed, and r²SCAN+rVV10, optB88-vdW and RPBE are single points on those structures. optB88-vdW is close kin to rev-vdW-DF2, so their agreement shows little, and RPBE has no dispersion, so it binds large fragments too weakly. A star marks what is adsorbed. Each fragment is alone in its cell on a clean face, where a film that grows is crowded and rough. Energies are electronic, with no zero-point energy unless they say so. The slab is Cu64, with its lowest 32 atoms held, in a cell of 0.90 nm² by 25 Å, with a dipole correction. Its k-mesh is 2×2 shifted for structures and 4×4 shifted for energies, which are extrapolated from a Gaussian smearing of 0.2 eV. Each energy had a search for lower electronic states. rev-vdW-DF2's also tested for a magnet, and the other methods have spin only where it found one. Wavenumbers are with the slab held still, so by the reduced mass the stretch of a bond to one of its atoms is too low, by up to about half where that atom is much the lighter. Reactants and products are each at their lowest found, and apart, from runs that aren't among those timed here. Atoms count as bonded within 1.22 times the sum of their covalent radii plus 0.1 Å, and hollows of different stacking aren't told apart.", "search": "The learned potential PET-MAD began 18 scans and 40 guesses with the bonds half made, and refined the lowest, which it also tried at 24 other places. Another learned potential climbed from 32 copies of the lowest tops. DFT tried 3 of the lowest paths, and a lower one may exist. Moves between sites and conformers are taken to be faster than the step. One calculator jumped between all these structures, which is the likely cause of any warning on its trajectory's energy.", "known_errors": ["Against 15 barriers of small molecules on Ru, Rh, Ir and NiAl, derived from measurements (three are those of functionals that match molecular beams, one of them RPBE), the mean absolute error was 0.41 eV (46% of the mean size) in rev-vdW-DF2, 0.50 (55%) in r²SCAN+rVV10, 0.35 (39%) in optB88-vdW and 0.16 (18%) in RPBE. On average rev-vdW-DF2 put the 7 from the gas 0.56 eV (77%) too low, the 5 splittings on the surface 0.29 eV (31%) too low and the 3 recombinations 0.28 eV (22%) too high. In rev-vdW-DF2, 29 differences between them of over 0.2 eV (0.87 on average) were 58% off, and 86% had the right sign. So rev-vdW-DF2 missed our pass mark (0.2 eV and 25%, with differences under 50% off and 85% right in sign). RPBE met it. Trends between faces are barely tested. No measured case had a halogen, a precursor or a large ligand, or was on Mo or a silicide.", "A random 162 steps were searched again on PET-MAD alone, about three times as hard and from another seed. In rev-vdW-DF2 its top was over 0.1 eV lower (about 14% of a typical barrier) in 24, and that much higher in 11. Only 10 of the lower ones were converged saddles that lead to the products, and those were at most 0.5 eV lower.", "As a test of the program alone, VASP made r²SCAN+rVV10 single points on the same structures for 1099 steps of smaller fragments without spin. Its barriers differed from our DFT code's by a mean 0.004 eV (0.6% of their mean size), and by at most 0.03."], "outcome": "The top is a saddle that was converged on DFT's forces, with a negative curvature along its mode. DFT relaxations from its two sides gave the structures before and after it. Those could stop at 0.05 eV/Å, so either may be a shelf and no true minimum.", "top_above_the_reactants_eV": {"rev-vdW-DF2": 0.95, "r²SCAN+rVV10": 0.99, "optB88-vdW": 0.95, "RPBE": 1.15, "range": "0.20 eV, 20% of their mean size (0.04 eV without RPBE)"}, "reaction_energy_eV": {"rev-vdW-DF2": 0.28, "r²SCAN+rVV10": 0.17, "optB88-vdW": 0.3, "RPBE": 0.35, "range": "0.18 eV, 65% of their mean size (0.13 eV without RPBE)", "signs": "agree"}, "rates": {"about": "By transition-state theory, at kT/h over the highest in free energy of the top and the two sides, with no tunnelling, diffusion or count of equivalent paths. Where two fragments meet, a constant is per site, and is to be multiplied by both coverages. The adsorbate's atoms vibrate harmonically on a rigid slab, with imaginary modes and those under 50 cm⁻¹ raised to that, which understates the entropy of what is loosely bound.", "°C": [200, 300, 400], "forward": {"rev-vdW-DF2_zero_point_change_to_the_top_eV": -0.09, "rev-vdW-DF2_prefactor_over_the_top_at_300_°C_per_s": "1.6e+12", "log10_rate_constant_per_s": {"rev-vdW-DF2": [2.9, 4.6, 5.8], "r²SCAN+rVV10": [2.5, 4.2, 5.5], "optB88-vdW": [3.0, 4.6, 5.8], "RPBE": [0.8, 2.9, 4.3], "range": [2.2, 1.7, 1.5], "range_without_RPBE": [0.5, 0.4, 0.3]}}, "backward": {"rev-vdW-DF2_zero_point_change_to_the_top_eV": -0.02, "rev-vdW-DF2_prefactor_over_the_top_at_300_°C_per_s": "2.3e+12", "log10_rate_constant_per_s": {"rev-vdW-DF2": [5.3, 6.6, 7.5], "r²SCAN+rVV10": [3.7, 5.2, 6.3], "optB88-vdW": [5.5, 6.8, 7.6], "RPBE": [4.0, 5.5, 6.5], "range": [1.8, 1.6, 1.3], "range_without_RPBE": [1.8, 1.6, 1.3]}}}, "in_rev-vdW-DF2": {"apart": {"CH3C(N)NC(CH2)CH2O*": "O to 3 Cu; N to 1 Cu; N to 3 Cu", "CH3C(N)NC(CH2)CH2*": "C to 1 Cu (×2); N to 3 Cu", "O*": "O to 3 Cu"}, "along_the_path": {"before": {"eV_against_the_top_on_the_structures_mesh": -0.67, "parting_C5–O8_Å": 1.45, "bonded": "O to 3 Cu; N to 1 Cu; N to 3 Cu"}, "top": {"eV_against_the_top_on_the_structures_mesh": 0.0, "parting_C5–O8_Å": 2.1, "bonded": "C to 1 Cu; O to 3 Cu; N to 1 Cu; N to 3 Cu"}, "after": {"eV_against_the_top_on_the_structures_mesh": -0.14, "parting_C5–O8_Å": 3.11, "bonded": "C to 1 Cu; O to 3 Cu; N to 1 Cu; N to 3 Cu"}}, "at_the_top": {"bonds_to_the_slab_Å": {"C1–Cu(s)": [2.14], "O8–Cu(s)": [1.93, 1.94, 1.95], "N9–Cu(s)": [2.0], "N15–Cu(s)": [1.95, 2.01, 2.02]}, "own_bonds_Å": {"C1–C4": 1.44, "C4–C5": 1.4, "C4–N9": 1.4, "N9–C10": 1.36, "C10–C11": 1.51, "C10–N15": 1.35}, "bader_charge_e": -1.74, "bader_charges_e": {"C1": -0.16, "C4": 0.38, "C5": 0.06, "O8": -0.92, "N9": -1.14, "C10": 0.96, "C11": 0.02, "N15": -1.17}, "work_function_eV": {"clean": 5.02, "with_it": 4.2}, "d_band_centre_of_the_bonded_atoms_when_clean_eV": -2.44, "largest_move_of_a_slab_atom_Å": 0.28, "wavenumbers_cm-1": "263i 64 101 133 179 188 232 255 278 298 306 336 363 402 419 527 550 574 639 662 742 808 853 907 949 986 988 1001 1043 1250 1267 1313 1340 1349 1419 1422 1429 1453 2940 2986 3007 3043 3074 3087 3180", "structure_Å": "C1 0.00 0.00 2.26; H2 -0.62 -0.90 2.32; H3 -0.44 0.86 2.77; C4 1.41 -0.20 2.48; C5 2.19 0.86 2.96; H6 3.26 0.74 3.14; H7 1.70 1.70 3.44; O8 2.53 1.99 1.22; N9 1.96 -1.34 1.88; C10 3.09 -2.01 2.20; C11 3.79 -1.83 3.52; H12 4.67 -1.18 3.39; H13 4.16 -2.81 3.87; H14 3.14 -1.38 4.28; N15 3.59 -2.91 1.33; Cu(s) -0.08 0.59 0.20; Cu(s) 2.58 0.58 -0.11; Cu(s) 1.20 2.86 0.12; Cu(s) 3.87 2.85 0.11; Cu(s) 1.25 -1.65 0.03; Cu(s) 2.52 -3.86 0.02; Cu(s) 5.08 -3.76 0.27; Cu(s) 3.92 -1.55 -0.11"}}, "run_times": ["a search for a fragment's poses with the learned potential PET-MAD (79 atoms): 1,016 s on 16 vCPUs (AMD EPYC).", "a search for a step's saddles with the learned potential PET-MAD (79 atoms): 1,067 s on 16 vCPUs (AMD EPYC).", "rev-vdW-DF2 search for a saddle and its ends in our DFT code, with the learned potential PET-MAD choosing the steps (79 atoms): 899 s on 16 vCPUs (AMD EPYC).", "rev-vdW-DF2 relaxation of a slab in our DFT code (64 atoms): 33 s on 16 vCPUs (AMD EPYC).", "rev-vdW-DF2 single point on a slab in our DFT code, with a search for lower electronic states, 3 runs (64 to 79 atoms): 22 to 486 s each on 16 vCPUs (AMD EPYC).", "r²SCAN+rVV10 single point on a slab in our DFT code, with a search for lower electronic states, 2 runs (64 to 79 atoms): 210 to 254 s each on 16 vCPUs (AMD EPYC).", "optB88-vdW single point on a slab in our DFT code, with a search for lower electronic states, 2 runs (64 to 79 atoms): 73 to 75 s each on 16 vCPUs (AMD EPYC, Intel Xeon).", "RPBE single point on a slab in our DFT code, with a search for lower electronic states, 2 runs (64 to 79 atoms): 50 to 396 s each on 16 vCPUs (AMD EPYC, Intel Xeon).", "searches for saddles and their ends with a learned potential, and not DFT (79 atoms): 16 s on one shared H100.", "rev-vdW-DF2 force constants of an adsorbate by finite differences in our DFT code, 3 runs (79 atoms): 519 to 1,061 s each on 16 vCPUs (AMD EPYC)."]}